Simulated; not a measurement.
{"material": "amorphous Ge₁₃Sb₆Te₈₁", "family": "selector and phase-change alloys", "design": {"base": "Te", "second": "Sb", "second_percent": 6, "third": "Ge", "third_percent": 13, "fourth": null, "fourth_percent": 0}, "nominal_atomic_percent": {"Ge": 13.0, "Sb": 6.0, "Te": 81.0}, "method": "One cell of this glass, which learned potentials quenched from the melt and DFT then relaxed. One cell's values scatter about the glass's. The melts were cooled under a load, which was chosen to bring six trial glasses near their measured densities. So fast a quench leaves more disorder than a real glass has, and the composition may really crystallise or unmix. VASP then calculated the cells in r²SCAN+rVV10 at one k-point, without spin. A cell counts as relaxed if no force is over 0.15 eV/Å. A learned potential proposes how the ions follow a strain or a field, and directions in which it slides are pinned. That can leave one cell's modulus a fifth too high. The moduli are Voigt's averages, an upper bound. Neighbours are counted within 0.4 Å of the sum of their covalent radii but not across four-membered rings, and their means are over the atoms. The mean bond length averages each kind of bond's median. The formation energy is from the elements' crystals and molecules, whose runs had their own cutoff and k-meshes, with no correction. The electrons' responses are plain r²SCAN's. The spectrum is of independent electrons on a finer mesh, with the empty bands raised by HSE06's shift. Tauc's line is fitted where α is 100,000 to 400,000 per cm. The index is at 1550 nm, from that spectrum alone. The index leaves out the defects' absorption, below the Tauc gap or under 0.25 eV in r²SCAN. A nearly gapless cell's index can be a fifth from the others'.", "check_against_measurements": {"summary": "Against measurements on chalcogenide films and glasses, this method's mean error, and its root-mean-square error in a change, were: density 3% low and 4% (32 cases, and 1 with no value); Young's modulus 14% low and 20% (32 cases); index 7% high and 11% (18 cases); dielectric constant κ 4% high and 24% (8 cases, and 2 with no value); Tauc gap 22% low and 29% (27 cases). Over amorphous materials of all sorts, they were 1% high and 2% for 50 bond lengths, and 1% high and 13% for 53 coordination numbers. Between like materials the Tauc gap did no better than predicting no change. There were too few cases to judge dielectric constant κ. No formation energy or thermal conductivity was compared.", "properties": {"density": {"bar": "met", "least_change_taken_as_resolved": "10%"}, "Young's modulus": {"bar": "missed, with an error in a change of 20%, against a bar of 13% and 44% for predicting no change", "least_change_taken_as_resolved": "22%"}, "refractive index": {"bar": "missed, with an error in a change of 11%, against a bar of 3.5% and 22% for predicting no change", "least_change_taken_as_resolved": "13%"}, "mean bond length": {"bar": "missed, with an error in a change of 2.7% among films, against a bar of 2% and 22% for predicting no change", "least_change_taken_as_resolved": "4%"}, "mean coordination number": {"bar": "missed, with an error in a change of 13% (15% among films), against a bar of 10% and 69% for predicting no change", "least_change_taken_as_resolved": "17%"}}, "failed": {"Tauc gap, between like materials": "an error in a change of 29%, against a bar of 9% and 24% for predicting no change"}}, "atoms_in_the_cell": {"Ge": 13, "Sb": 6, "Te": 81}, "density_g_per_cm3": 5.695, "youngs_modulus_gpa": 20.959, "mean_coordination": 2.56, "mean_bond_length_angstrom": 2.799, "formation_energy_ev_per_atom": 0.085, "refractive_index": 4.643, "tauc_gap_ev": 0.444, "bulk_modulus_gpa": 16.344, "shear_modulus_gpa": 8.147, "hse06_gap_between_levels_at_gamma_ev": 0.293, "failures": ["It gave no response to a field. Its gap in r²SCAN is under 0.25 eV, which is too narrow for a finite field."], "structure_from_the_learned_potential": {"cubic_cell_side_angstrom": 15.156, "positions_angstrom": {"Ge": [[0.328, 10.426, 12.332], [14.409, 8.726, 8.923], [10.411, 8.12, 4.483], [4.809, 1.254, 14.447], [8.018, 14.476, 14.462], [1.003, 9.411, 2.017], [0.353, 12.832, 3.909], [13.848, 0.735, 4.968], [4.341, 12.0, 12.128], [11.04, 9.83, 10.162], [2.813, 8.081, 7.625], [6.435, 6.935, 4.888], [12.235, 10.944, 3.096]], "Sb": [[7.49, 3.305, 1.148], [1.5, 3.476, 15.04], [8.559, 10.463, 13.08], [9.298, 6.561, 12.5], [13.97, 3.986, 8.11], [5.361, 12.788, 6.447]], "Te": [[5.124, 11.064, 4.171], [10.333, 13.382, 9.061], [1.63, 5.4, 2.04], [2.0, 7.927, 5.164], [4.233, 9.574, 10.738], [11.059, 11.623, 0.677], [9.396, 1.106, 11.027], [8.282, 12.025, 0.616], [7.842, 12.019, 9.165], [10.931, 7.455, 6.976], [11.326, 0.17, 14.499], [5.994, 9.099, 13.791], [11.449, 11.49, 12.15], [12.098, 1.886, 7.464], [8.978, 3.164, 9.06], [6.856, 2.672, 13.647], [4.959, 6.671, 7.933], [14.045, 2.495, 14.852], [1.015, 14.104, 11.081], [3.653, 4.357, 12.232], [1.496, 12.541, 13.402], [3.181, 4.813, 6.649], [11.605, 5.483, 1.107], [9.882, 3.808, 14.819], [7.239, 9.426, 5.897], [12.598, 8.239, 3.047], [13.529, 13.905, 13.505], [0.117, 15.138, 0.344], [12.463, 7.649, 10.261], [12.704, 13.28, 4.991], [2.896, 10.717, 0.593], [15.111, 14.097, 7.005], [0.346, 3.169, 5.662], [6.532, 3.953, 10.076], [7.459, 8.152, 1.23], [10.004, 8.305, 14.592], [6.347, 0.022, 8.768], [0.608, 2.591, 9.741], [4.851, 2.335, 8.533], [3.074, 12.585, 2.715], [12.881, 5.23, 13.705], [14.885, 11.122, 9.902], [13.851, 4.953, 4.296], [11.734, 14.408, 1.985], [5.737, 0.232, 3.275], [6.506, 6.504, 12.897], [7.71, 13.753, 5.107], [0.835, 10.404, 5.665], [10.091, 2.349, 4.167], [13.26, 15.014, 8.999], [0.961, 5.066, 12.804], [11.182, 4.68, 5.521], [3.131, 1.663, 12.472], [11.409, 11.126, 7.887], [8.695, 6.496, 3.238], [0.173, 7.948, 15.047], [4.884, 8.146, 2.661], [6.973, 12.83, 11.671], [12.082, 1.642, 11.497], [3.486, 14.568, 5.362], [4.118, 6.072, 0.913], [4.095, 2.033, 1.67], [9.375, 10.485, 4.403], [3.17, 10.547, 8.342], [14.496, 11.577, 1.699], [6.742, 2.886, 5.23], [4.486, 4.328, 4.278], [0.778, 0.372, 3.241], [8.654, 8.712, 10.542], [13.385, 9.658, 13.669], [12.379, 4.267, 10.759], [8.431, 0.7, 6.884], [13.583, 8.895, 6.411], [8.212, 0.626, 1.786], [1.076, 6.895, 9.218], [3.593, 13.596, 10.087], [12.45, 1.922, 2.824], [2.091, 8.592, 12.846], [1.888, 1.027, 7.802], [8.197, 4.962, 6.534], [5.3, 13.874, 14.567]]}}, "structure_relaxed_by_dft": {"cubic_cell_side_angstrom": 15.186, "positions_angstrom": {"Ge": [[0.37, 10.471, 12.35], [14.459, 8.744, 8.968], [10.282, 8.123, 4.522], [4.759, 1.229, 14.415], [8.148, 14.55, 14.518], [0.989, 9.283, 2.005], [0.652, 12.668, 3.848], [13.879, 0.649, 5.024], [4.397, 11.94, 12.252], [11.098, 9.965, 10.222], [2.908, 8.055, 7.77], [6.286, 6.982, 4.847], [12.31, 10.953, 3.372]], "Sb": [[7.315, 3.468, 1.061], [1.379, 3.634, 14.962], [8.663, 10.548, 13.199], [9.218, 6.559, 12.626], [14.117, 3.982, 7.954], [5.349, 12.89, 6.351]], "Te": [[5.018, 10.949, 4.224], [10.355, 13.486, 9.033], [1.612, 5.467, 2.02], [2.33, 7.705, 5.25], [4.272, 9.495, 10.835], [11.095, 11.66, 0.916], [9.431, 1.073, 10.992], [8.336, 12.174, 0.77], [7.871, 12.06, 9.195], [10.782, 7.513, 7.014], [11.355, 0.206, 14.679], [6.044, 9.229, 13.906], [11.495, 11.719, 12.143], [12.193, 1.881, 7.36], [9.086, 3.088, 8.942], [6.766, 2.735, 13.602], [4.923, 6.492, 8.339], [13.843, 2.901, 14.692], [1.118, 14.095, 11.023], [3.657, 4.302, 12.2], [1.529, 12.611, 13.429], [3.359, 4.658, 6.946], [11.608, 5.56, 1.155], [9.754, 4.058, 14.814], [7.143, 9.485, 6.013], [12.398, 8.158, 2.97], [13.673, 14.026, 13.916], [0.334, 0.395, 0.207], [12.488, 7.752, 10.357], [12.554, 13.328, 5.102], [2.794, 10.632, 0.478], [15.126, 13.991, 7.063], [0.353, 3.237, 5.478], [6.649, 3.804, 10.035], [7.49, 8.177, 1.285], [10.074, 8.282, 14.696], [6.499, 15.051, 8.695], [0.538, 2.484, 9.704], [4.943, 2.181, 8.524], [3.13, 12.55, 2.557], [12.743, 5.279, 13.521], [15.01, 11.181, 9.885], [13.916, 5.173, 4.264], [11.735, 14.371, 2.188], [5.709, 0.283, 3.208], [6.422, 6.613, 13.031], [7.715, 13.791, 4.937], [0.963, 10.108, 5.617], [10.102, 2.456, 4.108], [13.277, 15.015, 8.951], [1.004, 5.142, 12.617], [11.223, 4.75, 5.559], [3.066, 1.595, 12.416], [11.29, 11.152, 7.866], [8.559, 6.433, 3.333], [0.023, 7.907, 15.03], [4.858, 8.093, 2.561], [7.03, 12.83, 11.751], [12.122, 1.596, 11.546], [3.509, 14.689, 5.23], [4.077, 6.061, 0.751], [4.107, 2.104, 1.62], [9.174, 10.465, 4.419], [3.335, 10.564, 8.44], [14.497, 11.474, 1.797], [6.816, 2.928, 5.276], [4.456, 4.369, 4.413], [0.616, 0.136, 3.037], [8.701, 8.886, 10.689], [13.432, 9.758, 13.72], [12.321, 4.222, 10.702], [8.525, 0.676, 6.723], [13.728, 8.855, 6.424], [8.2, 0.802, 1.721], [1.063, 6.867, 9.245], [3.734, 13.558, 10.172], [12.526, 1.878, 2.94], [2.104, 8.578, 12.904], [1.869, 0.967, 7.778], [8.302, 5.024, 6.601], [5.412, 13.898, 14.616]]}}, "run_times": ["melt and quench on a learned NEP in LAMMPS, and an anneal on PET-MAD-S 1.6, 6 runs (100 atoms): 604 to 1,083 s each on 4 vCPUs (AMD EPYC, Intel Xeon).", "r²SCAN+rVV10 relaxation in VASP, 6 runs (100 atoms): 1,095 to 2,800 s each on 16 vCPUs (AMD EPYC, Intel Xeon).", "r²SCAN response to a field in VASP (100 atoms): 2,198 s on 16 vCPUs (Intel Xeon).", "r²SCAN+rVV10 force constants in VASP (100 atoms): 685 s on 16 vCPUs (Intel Xeon).", "r²SCAN+rVV10 elastic constants in VASP, 6 runs (100 atoms): 974 to 2,271 s each on 16 vCPUs (AMD EPYC, Intel Xeon).", "HSE06 levels in VASP, 4 runs (100 atoms): 152 to 308 s each on 16 vCPUs (AMD EPYC, Intel Xeon).", "r²SCAN optical spectrum in VASP, 4 runs (100 atoms): 491 to 1,031 s each on 16 vCPUs (AMD EPYC, Intel Xeon).", "r²SCAN response to a field in VASP, with no result, 3 runs: 108 to 139 s each on 16 vCPUs (AMD EPYC)."]}